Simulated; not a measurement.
{"formula": "Sb2Se3", "space_group": "Pnma", "property": "point defect", "of": {"defect": "N on Se's site", "site": ["Se", "4c", 0.2403, 0.25, 0.2336]}, "method": {"name": "r²SCAN+rVV10 supercell at one k-point, searched from several starting structures in PBEsol, corrected for its size, and set against HSE06's band edges", "program": "VASP 6.6.1, with our DFT code for the band edges and the permittivity, and pydefect 0.10.1 for the correction", "known_error": "Twenty-four acceptors' levels were 0.26 eV from measured ones on average, and mostly too deep; formation energies were 0.5 eV off for Schottky and Frenkel pairs, nearly all in halides, and a like calculation of neutral oxygen vacancies was 0.8 eV off."}, "notes": ["N₂ is taken as no richer than at 1000 K and 1 bar, and all else is at 0 K.", "Only the nearest neighbours are listed, so longer bonds may be left out.", "The remaining notes are on the crystal's structure and ground state.", "A crystal with this formula and space group has been made, but this one began from another, predicted structure, and needn't have the same arrangement of atoms.", "Without spin–orbit coupling, a narrow gap in r²SCAN+rVV10 of a compound of Sb, Te, Hg or Tl can be too wide as well as too narrow."], "caution": "Some of these results are doubtful; see the notes after them.", "structure": {"cell": {"a": 12.557, "b": 3.818, "c": 12.446}, "sites": [["Sb", "4c", 0.0339, 0.25, 0.2383], ["Sb", "4c", 0.2453, 0.25, 0.442], ["Se", "4c", 0.1109, 0.25, 0.961], ["Se", "4c", 0.2403, 0.25, 0.2336], ["Se", "4c", 0.485, 0.25, 0.8837]], "relaxed_in": "r²SCAN+rVV10", "starting_structure": "a calculated one from the Alexandria database"}, "values": {"host_band_gap_eV": 0.89, "stable_charges": [1, -1], "transition_levels": [{"charges": "+1/-1", "above_valence_band_eV": 0.45, "below_conduction_band_eV": 0.44}], "formation_energy_with_fermi_level_at_valence_band_top_eV": {"+1": 2.58, "-1": 3.47}, "formation_energy_with_fermi_level_in_mid_gap_eV": 3.02, "growth_for_these_energies": {"favours_the_defect": "most", "chemical_potentials_from_elements_at_0_K_eV": {"N": -1.03, "Se": -0.26}, "in_equilibrium_with": ["the phases into which the crystal would decompose, in its place", "N₂ gas at 1000 K and 1 bar", "solid SbSe₂ (structure by analogy)", "solid Sb₈Se₉ (structure by analogy)"]}}, "ground_state": {"method": "r²SCAN+rVV10", "program": "our DFT code", "energy_above_hull_meV_per_atom": 67, "magnetic_order": "none"}, "notes_on_the_results": {"notes": ["The perfect crystal gains by a distortion that a defect or a carrier set off in another calculation, so it is probably unstable at 0 K, and these numbers are for the undistorted form.", "Charges from +1 to −1 were calculated, in a supercell of 60 atoms whose images lie 11.5 Å apart. There, at one mean-value k-point, away from Γ, VASP relaxed eleven defect structures with PBEsol, and then, with r²SCAN+rVV10, the best at each charge that the defect held. A relaxation stops, often at its first step in the second functional, once it is predicted to gain under 4 meV more in the first or 8 meV in the second, and that gain is counted. One that runs out of steps may have up to 50 meV left. The size correction (after Kumagai and Oba) uses a static permittivity of 11.5 to 16.3 by axis. Of three sites it is on the one that is lowest at a charge of −1, by 0.22 and 0.31 eV in PBEsol. Its other charges were started only there, and on another site its levels may differ.", "Aligned by the mean electrostatic potential, HSE06's valence-band top lies 0.15 eV below r²SCAN+rVV10's, and its conduction-band bottom 0.17 eV above r²SCAN+rVV10's, whose gap is 0.56 eV with the supercell's settings. These values leave out spin–orbit coupling, which narrows the ground state's gap by 0.07 eV. Unless it is said below, a deep level stays put while those edges move, so its depth changes by that edge's shift.", "The level (+1/−1) takes more than one electron at once (negative U), and there the charge 0 lies 0.29 eV higher with its hole self-trapped (and its self-interaction taken out).", "At a charge of −1, it has 2 Sb at 1.97 Å, where Se had 2 Sb at 2.59 Å, and lies 0.8 Å off the site, and one Sb atom has moved 0.8 Å towards the defect's site. At a charge of +1, it has 3 Sb at 2.02 to 2.12 Å, where Se had 2 Sb at 2.59 Å, and lies 1.0 Å off the site, and 2 Sb atoms have moved 1.2 Å towards the defect's site, and two Se have formed a bond of 2.34 Å.", "These energies put the crystal 17 meV per atom above its competing phases of other formulas, which is within the functional's error, so it is taken as level with them, which narrows the chemical potentials' range or fixes them.", "The following capture's numbers are only for information, and aren't settled, since one of its two states is never stable. At a charge of 0 the defect can capture an electron from the conduction-band bottom, which frees 0.73 eV. The atoms then move, by 4.3 amu^½ Å in mass-weighted distance, and give 0.33 eV to phonons, so the emission peaks at 0.41 eV. Of that relaxation, 0.06 eV is the correction for the cell's size, mostly for the ions' polarisation beyond it. The motion and its forces are only those within the cell. By the forces that set off that motion, the phonons' mean energy is 35 meV, and so the Huang–Rhys factor is 9.3. That makes the band 0.25 eV wide at half its height in the cold, and 0.33 eV at 300 K. The two states' parabolas cross 0.13 eV up, which is the classical barrier to capture without light. Any error in HSE06's gap passes into these energies. This capture is at the level (0/−1), 0.15 eV above the valence-band top and 0.73 eV below the conduction-band bottom. That isn't among the levels above, since the state at a charge of 0 misses being stable by 0.29 eV where it comes nearest. In that state the hole traps itself. 56% of its orbital is on one N, with 13% in all on two Se nearby. The N's 2 bonds to Sb, of 1.97 Å, lengthen by 0.08 Å.", "With the Fermi level at the valence-band top, the formation energy is 3.32 eV at a charge of 0. By these runs that charge is never stable.", "The remaining notes are on the crystal's structure and ground state.", "The crystal lies 67 meV per atom above another structure of this formula, a measured one (COD 1537807) in space group Pnma too but with its atoms arranged differently."]}, "run_times": {"this_property": ["Our DFT code, r²SCAN single point (20 atoms, 20 k-points): 20 s on 4 vCPUs (AMD EPYC).", "Our DFT code, r²SCAN single point (20 atoms, 90 k-points): 13 s on 16 vCPUs (AMD EPYC).", "Our DFT code, r²SCAN single point with band energies (20 atoms, 40 k-points, bands at 74 k-points): 32 s on 16 vCPUs (AMD EPYC).", "Our DFT code, r²SCAN single point with band energies, 2 runs (20 atoms, bands at 4 k-points): 17 s (32 k-points) and 30 s (40 k-points) on 4 vCPUs (AMD EPYC).", "Our DFT code, HSE06 single point with band energies (20 atoms, 32 k-points, bands at 1 k-point): 3.0 min on 32 vCPUs (AMD EPYC).", "Our DFT code, r²SCAN DFPT Γ-point phonons, permittivity and Born charges with their ground state (20 atoms, 90 k-points, further k-points of its own for the field's response): 4.6 min on 16 vCPUs (Intel Xeon).", "pydefect, finite-size charge corrections, 13 runs: 2 to 3 s each on 4 vCPUs (Intel Xeon), summing to 27 s.", "Its runs, timed or not, include those on the perfect crystal, and any on an element, but not those behind its hull of competing phases."]}}